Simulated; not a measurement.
{"material": "amorphous Si₆₅La₃₅ oxynitride with 55% N", "nominal_atomic_percent": {"La": 14.4, "N": 32.38, "O": 26.49, "Si": 26.73}, "how_its_cells_were_made": "The learned potential PET-MAD-S 1.6 cooled 6 melts of about 100 atoms (starting temperature 3700 to 4100 K) at 81 to 91 K/ps, with its pressure corrected to DFT's, to 45% of their starting temperature, and then to 300 K in a few ps. VASP, in r²SCAN+rVV10 without spin, then relaxed each glass's atoms and volume at 0 K. Springs kept the hot anions from pairing. So fast a quench leaves more disorder than a real glass has, and the composition may really crystallise or unmix.", "cell": "Number 4 of 6. One cell's values scatter about the glass's.", "atoms_in_the_cell": {"La": 14, "N": 32, "O": 25, "Si": 26}, "structure": {"method": "A learned potential's quench, last relaxed in r²SCAN+rVV10 by our DFT code.", "cubic_cell_side_angstrom": 11.046, "positions_angstrom": {"La": [[2.1, 2.85, 1.23], [9.77, 5.0, 1.76], [2.57, 8.33, 5.32], [2.96, 10.07, 2.12], [3.53, 4.15, 5.29], [6.26, 2.18, 3.76], [9.79, 0.67, 10.55], [6.99, 10.69, 1.37], [8.27, 4.95, 5.21], [9.78, 9.57, 3.3], [5.93, 6.89, 8.19], [2.81, 4.96, 8.75], [0.31, 7.89, 10.48], [8.41, 0.46, 6.25]], "N": [[4.46, 10.22, 4.14], [7.52, 2.85, 8.66], [0.63, 9.05, 6.7], [10.35, 6.46, 6.37], [0.71, 1.8, 9.84], [5.27, 3.09, 10.35], [6.79, 8.41, 4.17], [0.95, 2.66, 5.28], [4.22, 8.01, 6.91], [6.37, 9.7, 6.31], [9.43, 9.35, 10.7], [5.41, 1.81, 7.79], [0.26, 3.82, 7.89], [10.62, 4.87, 4.18], [2.72, 2.66, 7.47], [5.42, 4.62, 7.15], [0.01, 2.7, 2.52], [3.7, 10.93, 6.73], [7.2, 0.07, 4.0], [7.67, 5.85, 3.0], [9.05, 9.02, 5.75], [10.16, 0.71, 4.39], [5.6, 4.43, 1.32], [9.25, 0.54, 1.78], [7.84, 8.42, 1.69], [1.53, 4.3, 10.47], [7.36, 8.2, 9.77], [1.96, 0.07, 4.41], [1.07, 10.23, 9.3], [0.52, 0.83, 6.9], [0.27, 7.57, 4.02], [3.48, 0.71, 9.42]], "O": [[4.63, 10.08, 0.38], [4.14, 1.87, 4.9], [9.67, 8.22, 8.29], [8.59, 10.66, 8.49], [5.08, 9.69, 8.77], [8.57, 2.86, 3.43], [9.35, 6.7, 0.16], [9.74, 3.61, 10.22], [0.7, 6.38, 1.51], [1.84, 5.89, 5.59], [4.73, 5.79, 10.02], [2.68, 7.83, 2.89], [0.6, 6.29, 8.73], [7.26, 2.81, 5.95], [5.51, 6.9, 2.36], [6.82, 1.99, 1.34], [5.51, 4.56, 3.99], [9.04, 5.16, 8.23], [6.18, 0.59, 10.1], [2.14, 4.03, 3.32], [7.31, 4.99, 10.24], [7.42, 6.91, 6.35], [1.92, 0.42, 0.6], [0.69, 8.96, 1.74], [4.29, 1.98, 1.82]], "Si": [[0.83, 10.37, 7.66], [10.2, 8.21, 6.72], [6.0, 5.36, 2.68], [9.69, 1.7, 2.97], [0.65, 3.58, 3.85], [6.13, 2.03, 9.32], [7.02, 7.47, 2.79], [1.11, 7.55, 2.55], [5.72, 4.74, 10.69], [6.08, 9.96, 4.53], [6.28, 3.21, 7.23], [4.8, 9.57, 7.14], [4.75, 10.71, 9.96], [8.63, 9.17, 9.15], [1.09, 2.53, 7.01], [0.36, 3.42, 9.65], [3.76, 1.33, 7.78], [10.63, 5.48, 7.78], [0.31, 6.17, 4.97], [8.36, 8.01, 0.13], [5.44, 2.73, 0.98], [1.84, 0.54, 10.02], [0.65, 0.93, 5.07], [8.4, 4.14, 9.35], [3.55, 0.34, 5.02], [7.48, 8.39, 5.73]]}}, "density": {"method": "The volume that VASP's r²SCAN+rVV10 gave after the learned potential's quench.", "known_error": "It was 4% from the measured density (root mean square) in 45 oxide glasses and dense films.", "g_per_cm3": 4.34}, "thermal_conductivity": {"method": "Calculated by the harmonic theory of Allen and Feldman, in r²SCAN+rVV10 without spin, by our plane-wave PAW DFT code. That relaxed the cell's atoms again at its volume, to 0.003 eV/Å, and found its force constants by perturbation theory, at 500 eV and Γ. They were interpolated to 4×4×4 wavevectors, with the long-ranged forces of the Born charges. A mode's diffusivity sums its couplings to the others by the heat flux, and we gave that sum's delta function a Gaussian's standard deviation of 1.4 meV, which is four spacings of the lower half of the modes. The modes have Bose–Einstein statistics, and the structure is frozen at every temperature. Anharmonicity, the long free paths of sound waves, any electrons' heat and a film's interfaces are left out.", "known_error": "It usually reads low, and it failed its check on films. For about 55 bulk oxide glasses at room temperature, it gave a median 0.8 of the measured value, and 0.65 to 1.1 for eight in ten. About a quarter of those were measured as diffusivities, which we multiplied by our own heat capacities. For 19 oxide and nitride films the median was 0.8 too, but that range was 0.5 to 1.6, and it predicted the changes between one laboratory's films no better than assuming none. In–Zn and In–Ga–Zn oxides read 0.45 to 0.75, and no oxide of Hf or Zr could be checked. Other temperatures are nearly unchecked, and the cold values can be much lower still, as Si₃N₄'s was at 100 K.", "at_300_k_w_per_m_k": 0.671, "along_x_y_and_z_at_300_k_w_per_m_k": [0.663, 0.646, 0.704], "by_temperature_w_per_m_k": {"100 K": 0.326, "150 K": 0.455, "200 K": 0.549, "250 K": 0.618, "300 K": 0.671, "400 K": 0.742, "500 K": 0.786, "600 K": 0.813}}, "dielectric_response": {"method": "Perturbation theory in r²SCAN+rVV10 by our DFT code, on a shifted 2×2×2 mesh, with the ions' part from the harmonic modes at Γ. One soft mode can dominate that part in a cell.", "known_error": "These weren't themselves checked against measurements. In 356 oxide cells both constants were a median 2% above those of a method in VASP, whose static constant erred by about 25% against measured oxides. That one was 1.6 to 1.8 times too high for five of nine films with much La or Zr, and only 0.4 to 0.6 of the four highest measured constants, those of Nb₂O₅, SrTa₂O₆, LaLuO₃ and a bismuth borate.", "electronic_dielectric_constant": 4.03, "static_dielectric_constant": 14.2, "mean_born_charges_e": {"La": 4.02, "N": -2.56, "O": -2.17, "Si": 3.08}}, "run_times": ["r²SCAN+rVV10 relaxation, perturbation theory with a field and Allen–Feldman sums in our DFT code (97 atoms): 470 s on 16 vCPUs (AMD EPYC)."]}